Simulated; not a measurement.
{"property": "capture of carriers at a defect's level", "host": "4H-SiC", "formula": "SiC", "space_group": "P6_3mc", "defect": "B on a site of C next to an interstitial F", "symbol": "B_C–F_i", "level": "(0/-1)", "lies_on": "the quasi-cubic site of C", "method": "Every value is calculated by DFT, and not measured, in our plane-wave PAW DFT code. Each is under its method's name: the screened hybrid HSE06; DD-r²SCAN, which is r²SCAN with a share of 1/ε∞ = 0.151 of unscreened exact exchange; the middle-range hybrid HISS; or plain r²SCAN, whose gap is too narrow. The cell has 160 sites, on r²SCAN's lattice, with a shifted 2×2×2 k-mesh and smooth cutoffs centred on 510 eV (HSE06 and HISS) and 570 eV (DD-r²SCAN and r²SCAN). Each charge's start came from a search of many sites, shapes and spins in r²SCAN and HSE06, on an earlier build. HSE06 relaxed those starts. To find two states that a downhill path joins, one charge's structure is then given the other charge and relaxed. Each method relaxed both states at those spins, and followed each along the line through the minima, with closed shells kept unpolarised. Lower electronic states were searched for at both minima's structures, and not at the other points. The points take a looser SCF tolerance than the default, which moved a test's energy by under 0.2 meV. Where the carrier leaves its orbital on the defect, the difference of the two curves is extended as a straight line. Levels have Kumagai and Oba's correction (Phys. Rev. B 89, 195205), and count from that method's own band edges. The ions beyond the cell are added, as a second vibration that a point charge displaces, to the relaxation energies, Huang–Rhys factors, light, barriers and cross-sections. Cross-sections follow Alkauskas, Yan and Van de Walle (Phys. Rev. B 90, 075202), on each method's anharmonic curves. All take HSE06's electron–phonon coupling with the bands within 26 meV of the edge, uncorrected for the cell's charge, and a point charge's Sommerfeld factor at HSE06's harmonic mean mass. That analysis is by our own code. There is no spin–orbit coupling, dispersion term, vibrational entropy or narrowing of the gap by vibrations.", "lab_check": {"result": "This kind missed most of the marks that were set before it was compared with measurements. Only its levels passed. The figures are HSE06's, mostly for Si, Ge and GaN, and no gate oxide or silicon nitride was checked.", "levels": "Passed in HSE06 and DD-r²SCAN, and missed in the other two. 55 of 57 were found, and missed by 0.13 eV on average (10% of the gap), and by up to 0.67. DD-r²SCAN's missed by 0.13, HISS's by 0.18 and r²SCAN's by 0.28. Differences within a host missed by 0.14 eV, which is 90% of their mean size, though those over 0.2 eV had the right sign in 93% of pairs. The only three in oxides (Ga₂O₃ and ZnO) were all about 0.4 eV too shallow (34 to 71% of their depth). HSE06's gaps of GaN and AlN are 8% too narrow, and the other hybrids' 5 to 16% too wide. Oxides' gaps may be further off.", "relaxation_energies": "Missed. 20 were too large by 0.17 eV on average (53% of the measured mean), as an offset and not a factor, and the other hybrids' were larger still. In GaN about 0.07 eV of that comes from how the measured ones are defined. Changes within a host were good to 28%, and those over 0.1 eV had the right sign in 96% of pairs. Ten phonon energies were 37% too low, largely as they leave out the ions beyond the cell.", "light": "Missed. All 16 energies were too low, by 0.45 eV on average (17%; DD-r²SCAN's missed by 12% and HISS's by 11%) and by up to 1.3 in ZnO, though changes over 0.2 eV within a host all had the right sign. Ten widths in GaN were within 11% on average, but their order was unreliable.", "cross_sections": "Missed badly. 30 of 44 got a value. The 16 that release under three times their relaxation energy were off by a median factor of 10, and by up to 10⁵. The other 14 were off by a median factor of about 6,000, and by up to 10¹⁰ or more, nearly all too low, as were all 7 at attractive centres.", "barriers": "Missed. The cross-sections' own had a value for only 11, which missed by 0.02 eV on average, or as much as their size. Of the 16 classical barriers on the curves, 8 were under 0.1 eV, and the rest were 0.12 to 2.3 eV. So a high barrier or a small cross-section here doesn't show that the real capture is slow."}, "known_error": "A random sample, of 69 levels of 25 defects, was repeated in HSE06 in a cell about twice as large, at one k-point. In gaps over 2 eV the levels moved by 0.3% of the gap on average, the relaxation energies by 1.5% of their mean and the barriers by 5% of theirs. In narrower gaps those were 1.3%, 7% and 27%, the last mostly in a few cases. Cross-sections typically moved under twofold, but at worst by over 10⁵ (in Ge). By the later, fuller set of those repeats, about one in nine distances between the minima, and one in seven Huang–Rhys factors, moved by 10% or more. Searching 26 crossings in all coordinates changed their barriers by about 20% of their mean, and lowered 5 by over 0.1 eV. In a small cell, VASP's HSE06 repeated 172 sums of the two relaxation energies to 0.3% of their mean in the wider gaps, and to 0.5% in the narrower. In one more it ended in another electronic state, and was 55% higher. A barrier that rests on an extended curve is rough. Searching 61 defects again, with three times the random moves, found a lower state at 7 of their 183 stable charges (4%).", "definitions": "Q is the mass-weighted distance along the straight line from the higher charge's minimum (x = 0) to the lower's (x = 1). A charge's relaxation energy is its energy at the other's structure above its own minimum. Its phonon energy is from the cell's curvature along Q about that minimum, and its Huang–Rhys factor counts the phonons in its relaxation. A barrier on the curves is the least classical energy at which the two states meet, with the carrier at its band's edge. Tunnelling or a crossing off the line can make a real activation energy far lower, and a repulsive centre's field adds to it. Marcus's is (released − λ)²/4λ, for the mean relaxation energy λ, where the two are within twofold. A capture is inverted if it releases more than the final charge's relaxation energy. Light's energies are vertical ones, between the level and that band's edge. They're given where they lie in the gap and both charges keep the carrier on the defect, and don't show that it glows. A width is at half height, for a Gaussian. It takes one vibration along the line for all those in the cell, and so is narrower than they would give wherever soft and stiff ones both take part. A cross-section is for direct capture by many phonons alone, into one final structure, and is the coefficient over √(3kT/m), with the density-of-states mass. It leaves out capture through excited or hydrogen-like states, other vibrations, Auger capture and light, so a real one can be far larger. The carrier is taken to be in its band, though many oxides trap holes by themselves. A host's atom between the sites, with an empty site beside it, has sometimes just swung aside by about 1 Å, with its bonds whole. A small v is a vacancy.", "notes_with_values_in_HSE06_unless_they_name_another_method": ["Some of these results are doubtful; see the notes after them."], "band_gap_eV": {"HSE06": 3.14, "DD-r²SCAN": 3.5, "HISS": 3.68, "r²SCAN": 2.61}, "level_above_valence_band_eV": {"HSE06": 2.75, "DD-r²SCAN": 2.8, "HISS": 3.22, "r²SCAN": 2.17}, "distance_between_the_minima_u½Å": {"HSE06": 6.48, "DD-r²SCAN": 6.46, "HISS": 6.44, "r²SCAN": 6.48}, "longest_move_of_an_atom_Å": {"HSE06": 1.23, "DD-r²SCAN": 1.23, "HISS": 1.22, "r²SCAN": 1.23}, "part_of_each_relaxation_energy_from_ions_beyond_the_cell_eV": 0.09, "states": [{"charge": 0, "net_spin_μB": 0, "structure_in_HSE06": "One B lies 0.48 Å from a 4-fold site of C, with 1 F at 1.48 Å and 3 Si at 1.89 to 1.92 Å. One F lies between the sites, with 1 B at 1.48 Å and 1 Si at 1.60 Å. Those two atoms are 1.48 Å apart.", "relaxation_energy_eV": {"HSE06": 2.23, "DD-r²SCAN": 2.24, "HISS": 2.6, "r²SCAN": 1.91}, "phonon_energy_meV": {"HSE06": 38, "DD-r²SCAN": 38, "HISS": 39, "r²SCAN": 38}, "Huang_Rhys_factor": {"HSE06": 57.0, "DD-r²SCAN": 57.0, "HISS": 66.0, "r²SCAN": 49.0}}, {"charge": -1, "net_spin_μB": 1, "structure_in_HSE06": "One B lies on a 4-fold site of C, with 4 Si at 1.91 to 2.02 Å and 1 F at 2.14 Å. One F lies between the sites, with 3 Si at 1.88 to 1.93 Å, 1 B at 2.14 Å and 5 C at 2.28 to 2.35 Å. Those two atoms are 2.14 Å apart.", "relaxation_is_a_rough_one_from_an_extended_curve_in": "HSE06, DD-r²SCAN, HISS and r²SCAN", "relaxation_energy_eV": {"HSE06": 2.27, "DD-r²SCAN": 2.62, "HISS": 2.62, "r²SCAN": 2.37}, "phonon_energy_meV": {"HSE06": 45, "DD-r²SCAN": 46, "HISS": 46, "r²SCAN": 46}, "Huang_Rhys_factor": {"HSE06": 49.0, "DD-r²SCAN": 56.0, "HISS": 56.0, "r²SCAN": 51.0}}], "electron_capture": {"reaction": "B_C–F_i(0) + e⁻ → B_C–F_i(-1)", "centre": "neutral", "energy_released_eV": {"HSE06": 0.39, "DD-r²SCAN": 0.7, "HISS": 0.46, "r²SCAN": 0.44}, "barrier_rests_on_an_extended_curve_in": "HSE06, DD-r²SCAN, HISS and r²SCAN", "Marcus's_barrier_eV": {"HSE06": 0.38, "DD-r²SCAN": 0.31, "HISS": 0.44, "r²SCAN": 0.34}, "absorbed_light_that_frees_the_carrier_eV": {"HSE06": 2.62, "DD-r²SCAN": 2.94, "HISS": 3.06, "r²SCAN": 2.34}, "direct_multiphonon_cross_section_at_300_K_cm²": {"HSE06": "under 1e-24", "DD-r²SCAN": "under 1e-24", "HISS": "under 1e-24", "r²SCAN": "under 1e-24"}, "in_HSE06": {"coupling_eV_per_u½Å": 0.028, "coupling_taken_at": "B_C–F_i(-1)", "Sommerfeld_factor_at_300_K": 1.0}}, "hole_capture": {"reaction": "B_C–F_i(-1) + h⁺ → B_C–F_i(0)", "centre": "attractive", "energy_released_eV": {"HSE06": 2.75, "DD-r²SCAN": 2.8, "HISS": 3.22, "r²SCAN": 2.17}, "Marcus's_barrier_eV": {"HSE06": 0.03, "DD-r²SCAN": 0.01, "HISS": 0.04, "r²SCAN": 0.0}, "emitted_light_eV": {"HSE06": 0.52, "DD-r²SCAN": 0.57, "HISS": 0.62, "r²SCAN": 0.26}, "its_width_at_0_K_eV": {"HSE06": 0.33, "DD-r²SCAN": 0.33, "HISS": 0.37}, "doubts_on_the_cross_section": "In HSE06, DD-r²SCAN, HISS and r²SCAN the curves cross close to the minimum at which the coupling was taken, where a coupling that is linear in the move vanishes, so the cross-section may be off tenfold or more, mostly by being too small. An attractive centre often captures much faster through its hydrogen-like states.", "direct_multiphonon_cross_section_at_300_K_cm²": {"HSE06": 2.4e-15, "DD-r²SCAN": 1.2e-15, "HISS": 1.3e-15, "r²SCAN": 2.2e-14}, "its_range_among_the_hybrids_in_decades": 0.3, "in_HSE06": {"coupling_eV_per_u½Å": 0.14, "coupling_taken_at": "B_C–F_i(-1)", "Sommerfeld_factor_at_300_K": 13.0, "coefficient_at_300_K_cm³_per_s": 2.2e-08, "cross_section_cm²": {"150 K": 3.1e-15, "450 K": 2.6e-15}, "its_activation_energy_near_300_K_eV": 0.0}}, "agreement_between_methods": {"the_level_lies": {"in the gap's upper half": "HSE06, DD-r²SCAN, HISS and r²SCAN"}, "the_lower_barrier_on_the_curves_is": {"the hole's": "HSE06, DD-r²SCAN, HISS and r²SCAN"}, "the_electron's_capture_is": {"not inverted": "HSE06, DD-r²SCAN, HISS and r²SCAN"}, "the_hole's_capture_is": {"inverted": "HSE06, DD-r²SCAN, HISS and r²SCAN"}, "range_of_λ_among_the_hybrids_as_percent_of_its_mean": 15}, "atoms_in_HSE06": {"orbital_that_takes_the_carrier": "By Löwdin's projections at x = 0.5 and one k-point, which can make like atoms differ, it has 23% on Si1 (mostly p), 19% on B1 (mostly p) and 8% on F1 (mostly p), and 9% on the half of the atoms that is furthest from the defect.", "bonds_and_near_distances_that_change_most_Å_from_0_to_-1": ["Si1–B1 2.939 → 2.024", "Si5–F1 2.760 → 1.930", "B1–F1 1.485 → 2.136", "Si4–F1 2.289 → 1.886", "Si1–F1 1.603 → 1.884", "Si4–B1 1.919 → 2.023"], "columns": "atom | place at x = 0, in Å from the defect's middle | move to x = 1, in Å | moments at x = 0 and 1, in μB | Bader charges likewise", "nearest_atoms": ["F1 | 0.44 -0.52 0.28 | -0.49 -0.83 0.77 | 0.00 0.11 | -0.96 -0.95", "B1 | -0.44 0.52 -0.28 | 0.40 -0.14 0.09 | 0.00 0.30 | -1.67 -2.33", "Si1 | 1.95 -0.86 0.70 | -0.36 0.28 -0.19 | 0.00 0.08 | 2.95 2.71", "Si2 | -0.08 2.20 0.53 | 0.04 -0.05 0.04 | 0.00 0.08 | 2.73 2.73", "Si3 | -0.12 0.36 -2.15 | 0.08 -0.10 0.06 | 0.00 0.08 | 2.75 2.74", "Si4 | -1.84 -0.55 0.49 | 0.16 -0.04 0.01 | 0.00 0.08 | 2.73 2.71", "C1 | 1.62 -2.49 -0.11 | -0.04 0.09 -0.07 | 0.00 0.01 | -2.85 -2.82", "Si5 | -0.03 -3.23 0.52 | -0.01 0.04 -0.03 | 0.00 0.00 | 2.83 2.87"]}, "curves_in_HSE06": {"columns": "x | Q in u½Å | the cell's energy in eV above its own minimum, of B_C–F_i(0) | of B_C–F_i(-1). Brackets mark a point that the curve leaves out, as one charge's electrons are changing their state there or before it, and a dash one that wasn't obtained.", "points": ["-0.61 | -3.98 | 2.583 | (2.636)", "-0.43 | -2.78 | 1.362 | (1.610)", "-0.27 | -1.76 | 0.584 | (0.991)", "-0.14 | -0.90 | 0.159 | (0.682)", "0.00 | 0.00 | 0.000 | (0.614)", "0.10 | 0.65 | 0.075 | (0.730)", "0.20 | 1.30 | 0.272 | (0.942)", "0.30 | 1.94 | 0.530 | (1.176)", "0.40 | 2.59 | 0.795 | (1.327)", "0.50 | 3.24 | 1.032 | 1.277", "0.60 | 3.89 | 1.240 | 1.021", "0.70 | 4.54 | 1.437 | 0.668", "0.80 | 5.19 | 1.642 | 0.332", "0.90 | 5.83 | 1.871 | 0.091", "1.00 | 6.48 | 2.137 | 0.000", "1.13 | 7.30 | 2.587 | 0.180", "1.23 | 7.95 | 3.135 | 0.638", "1.32 | 8.57 | (3.961) | 1.441", "1.41 | 9.17 | (5.146) | 2.640"]}, "host_crystal": {"primitive_cell_Å": ["3.0779 0.0000 0.0000", "-1.5390 2.6655 0.0000", "0.0000 0.0000 10.0772"], "supercell_matrix": [[0, 4, 0], [2, -1, -1], [-5, -2, 0]], "nearest_image_Å": 12.3, "means_over_directions_in_r²SCAN": {"optical_permittivity": 6.64, "static_permittivity": 10.0, "mean_longitudinal_optical_phonon_meV": 121}, "masses_of_one_band_and_valley_in_HSE06": {"electron": {"density_of_states": 0.35, "harmonic_mean": 0.34}, "hole": {"density_of_states": 1.6, "harmonic_mean": 0.68}}}, "notes_on_the_results": {"notes_with_values_in_HSE06_unless_they_name_another_method": ["This B_C–F_i(0) lies 0.24 eV above the lowest that was found at that charge, and so is metastable. The level between the two charges' lowest states is at 2.98 eV from the valence band's edge.", "B_C–F_i(-1) is never the lowest charge (a negative U), by at least 0.79 eV: 0 and -2 are equal at 2.19 eV from the valence band's edge.", "In HSE06, DD-r²SCAN, HISS and r²SCAN an atom moves by over 0.6 Å, so one straight vibration describes the change only roughly."]}, "run_times": ["HSE06 relaxation and search for lower electronic states in our DFT code, 4 runs (161 atoms): 24 to 36 s each on one H100.", "HSE06 in our DFT code: both charges' relaxations, the points of both curves, and the searches for lower electronic states (161 atoms): 333 s on one H100.", "HSE06 relaxation of the perfect supercell, and band edges in the primitive cell, in our DFT code (160 atoms): 17 s on one H200.", "HSE06 electron–phonon couplings with the band edges in our DFT code (161 atoms): 99 s on one H100.", "DD-r²SCAN in our DFT code: both charges' relaxations, the points of both curves, and the searches for lower electronic states (161 atoms): 490 s on one H100.", "DD-r²SCAN relaxation of the perfect supercell, and band edges in the primitive cell, in our DFT code (160 atoms): 17 s on one H200.", "HISS in our DFT code: both charges' relaxations, the points of both curves, and the searches for lower electronic states (161 atoms): 420 s on one H100.", "HISS relaxation of the perfect supercell, and band edges in the primitive cell, in our DFT code (160 atoms): 24 s on one H200.", "r²SCAN in our DFT code: both charges' relaxations, the points of both curves, and the searches for lower electronic states (161 atoms): 1,946 s on 32 vCPUs (AMD EPYC 9755).", "r²SCAN relaxation of the perfect supercell, and band edges in the primitive cell, in our DFT code (160 atoms): 28 s on 32 vCPUs (AMD EPYC)."]}